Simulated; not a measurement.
{"formula": "LiSrScF6", "space_group": "P-31c", "property": "band gap", "method": {"name": "HSE06, without phonons or spin–orbit coupling, but for the values that name the coupling", "program": "dft"}, "notes": ["HSE06's band edges were sought on its k-mesh, at points where the ground state's bands lie at or near their edges, and where its own levels pointed to a narrower gap. So a place that symmetry doesn't fix is usually taken from those bands, and is only rough.", "Coordinates of k are in the reciprocal axes of the conventional cell."], "values": {"band_gap_eV": 9.78, "gap_type": "indirect", "valence_top_at": "near k = (0.26, 0.18, 0.14)", "conduction_bottom_at": "Γ", "least_direct_gap_eV": 9.81, "least_direct_gap_at": "Γ", "band_gap_with_spin_orbit_eV": 9.77}, "structure": {"cell": {"a": 5.274, "c": 10.509}, "sites": [["Li", "2c", "1/3", "2/3", 0.25], ["Sr", "2b", 0, 0, 0], ["Sc", "2d", "2/3", "1/3", 0.25], ["F", "12i", 0.0024, 0.3653, 0.6432]], "relaxed_in": "r²SCAN", "starting_structure": "a calculated one from the Alexandria database"}, "ground_state": {"method": "r²SCAN", "program": "dft", "energy_above_hull_meV_per_atom": 28, "band_gap_eV": 7.99, "magnetic_order": "none"}, "notes_on_the_results": {"notes": ["The gap with spin–orbit coupling is HSE06's, less the 0.01 eV that the coupling takes from the gap in r²SCAN on this structure."], "on_the_method": {"known_error": "In our tests on 19 halides to which it gave over 6 eV, HSE06 was 2 eV narrower than the measured gap on average."}}, "run_times": {"this_property": ["HSE06 single point with band energies (18 atoms, 32 k-points, bands at 4 k-points): 41 s on 16 vCPUs (Intel Xeon).", "r²SCAN+SOC single point with band energies (18 atoms, 48 k-points, with a search for the band edges over many further k-points): 18 s on 16 vCPUs (Intel Xeon).", "Together these used 16 vCPU-minutes.", "Of these, the runs added for a study of the band edges with spin–orbit coupling (methods run: r²SCAN+SOC) used 4.8 vCPU-minutes.", "A calculation may also rest on runs that weren't added for it."]}}